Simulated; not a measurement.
{"formula": "Mn3Fe4", "space_group": "I4/mmm", "property": "Bader charges", "method": {"name": "r²SCAN, with Bader's analysis of the density", "program": "our DFT code", "known_error": "In our tests on over 100 crystals, our DFT code's and VASP's mean charges of an element differed by 0.01 e in the median, and by about 0.3 e at most, in perchlorates, where our DFT code's match a calculation with all the electrons."}, "notes": ["Sites are numbered by element in the order of the structure's list, and are given only where an element's atoms differ by 0.05 e or more.", "A Bader charge is not an oxidation state: in a salt it's usually smaller, and in an alloy it also counts how the atoms share the space.", "Our own script averages the atoms' charges, and gives any maximum of the density on a bond between two like atoms of a non-metal or metalloid to those atoms.", "Electrons between the atoms, as in an electride, count as an atom's unless the density has a maximum there.", "The remaining notes are on the crystal's structure and ground state.", "r²SCAN puts the magnetic metals Cr, Fe and Co too low in energy beside many of their compounds, so one that has been made can seem unstable, most of all where that element is among its competing phases.", "r²SCAN can give a metal moments that are too large, or that the real one lacks, and can choose the wrong order.", "r²SCAN's large moments on Mn made several metals' volumes over 5% too large in our tests."], "caution": "The crystal's structure or ground state is in some doubt; see the notes after the results.", "structure": {"cell": {"a": 2.986, "c": 19.833}, "sites": [["Mn", "2a", 0, 0, 0], ["Mn", "4e", 0, 0, 0.2858], ["Fe", "4e", 0, 0, 0.1381], ["Fe", "4e", 0, 0, 0.4243]], "relaxed_in": "r²SCAN", "starting_structure": "a calculated one from the Alexandria database"}, "values": {"mean_charges_e": {"Mn": 0.2, "Fe": -0.15}, "charges_of_unlike_sites_e": {"Mn1": 0.3, "Mn2": 0.15}, "mean_basin_volumes_Å3": {"Mn": 12.5, "Fe": 12.7}}, "ground_state": {"method": "r²SCAN", "program": "our DFT code", "energy_above_hull_meV_per_atom": 62, "magnetic_order": "ferrimagnetic", "kind_of_order_is_decided_in_this_method": false}, "notes_on_the_results": {"notes": ["The remaining notes are on the crystal's structure and ground state.", "The magnetic order is undecided, since most of the net moment is that of Mn spins, alone or in chains or layers, on which the other spins' couplings largely cancel, and no order was obtained that differs only in that these alternate.", "In its magnetic order, a distortion shifts atoms by up to 0.02 Å, which is averaged out in the structure that is given."]}, "run_times": {"this_property": ["Our DFT code, r²SCAN single point with Bader charges (7 atoms, 1,152 k-points, spin-polarised): 2.5 min on 4 vCPUs (AMD EPYC)."]}}